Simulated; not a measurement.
{"formula": "ZnSb2O6", "space_group": "P4_2/mnm", "property": "Seebeck coefficient against doping and temperature", "of": {"carriers": "electrons"}, "method": {"name": "Boltzmann equation at a constant relaxation time, on r²SCAN's bands with spin–orbit coupling", "program": "The DFT code and BoltzTraP2 26.3.1", "known_error": "In our only tests with gaps over 1 eV in r²SCAN, on three oxides and TiCoSb, whose gaps reach 2.2 eV, it fell short of all 14 measured coefficients, typically by a third. Our checks add no k-points between the lines that a note describes, so a value can occasionally be off by several times what they show, above all where many bands cross near an edge, as in a supercell."}, "notes": ["Each mass is that of one parabolic band with as many electrons and the same conductivity or Seebeck coefficient.", "The values without an axis are for grains of all orientations side by side.", "While one sign of carrier conducts, the coefficient depends on how the relaxation time changes with energy, and not on its length. The second set of values has scattering in proportion to the density of states, which in doped crystals missed measurements by more, nearly always falling short, and sometimes had the wrong sign.", "The highest power factor is sought among the dopings of 10¹⁷ to 10²¹ per cm³ that give the coefficient the carriers' own sign, and leave the Fermi level within 0.5 eV of the gap.", "Doping only moves the Fermi level in the static crystal's bands, which is crude at 10²¹ per cm³. Phonon drag and polarons are left out, and whether the crystal can be so doped or so heated isn't calculated.", "The remaining notes are on the crystal's structure and ground state.", "The gap of an oxide of Zn, Cd, In or tetravalent Sn in r²SCAN is often half the real one."], "structure": {"cell": {"a": 4.682, "c": 9.294}, "sites": [["Zn", "2a", 0, 0, 0], ["Sb", "4e", 0, 0, 0.3322], ["O", "4f", 0.3111, 0.3111, 0], ["O", "8j", 0.3007, 0.3007, 0.3267]], "relaxed_in": "r²SCAN", "starting_structure": "a measured one from the Crystallography Open Database"}, "values": {"net_doping_per_cm3": [1e+18, 1e+19, 1e+20, 1e+21], "seebeck_coefficient_microvolt_per_K": {"300 K": [-317, -138, -37, null], "600 K": [-407, -216, -72, null], "900 K": [-461, -267, -104, null]}, "seebeck_coefficient_with_scattering_by_density_of_states_microvolt_per_K": {"300 K": [-271, null, -19, null], "600 K": [-358, -170, -41, null], "900 K": [-409, -217, -63, null]}, "seebeck_coefficient_by_axis_microvolt_per_K": {"a": {"300 K": [-317, -138, -37, null], "600 K": [-407, -216, -72, null], "900 K": [-461, -267, -104, null]}, "c": {"300 K": [null, null, -37, null], "600 K": [-407, -216, -72, null], "900 K": [-461, -267, -104, null]}}, "conductivity_over_relaxation_time_1e18_per_ohm_m_s": {"300 K": [0.11, 1.1, 9.5, null], "600 K": [0.11, 1.0, 9.4, null], "900 K": [0.1, 1.0, 9.2, null]}, "conductivity_over_relaxation_time_by_axis_1e18_per_ohm_m_s": {"a": {"300 K": [0.1, 1.0, 8.9, null], "600 K": [0.099, 0.98, 8.8, null], "900 K": [0.095, 0.94, 8.6, null]}, "c": {"300 K": [null, 1.2, 11, null], "600 K": [0.12, 1.2, 10, null], "900 K": [0.11, 1.1, 10, null]}}, "undoped_seebeck_coefficient_microvolt_per_K": {"900 K": -668}, "undoped_seebeck_coefficient_with_scattering_by_density_of_states_microvolt_per_K": {"900 K": -868}, "undoped_seebeck_coefficient_by_axis_microvolt_per_K": {"a": {"900 K": -559}, "c": {"900 K": -885}}, "undoped_conductivity_over_relaxation_time_1e18_per_ohm_m_s": {"900 K": 0.00053}, "undoped_conductivity_over_relaxation_time_by_axis_1e18_per_ohm_m_s": {"a": {"900 K": 0.00053}, "c": {"900 K": 0.00054}}, "undoped_carriers_of_each_sign_per_cm3": {"900 K": 4700000000000000.0}, "fermi_level_above_the_conduction_band_bottom_eV": {"300 K": [-0.03, 0.06, 0.29, null], "600 K": [-0.11, 0.02, 0.28, null], "900 K": [-0.22, -0.03, 0.26, null]}, "conductivity_mass_in_electron_masses": {"300 K": [0.26, 0.26, 0.3, null], "600 K": [0.27, 0.27, 0.3, null], "900 K": [0.28, 0.28, 0.31, null]}, "seebeck_mass_in_electron_masses": {"300 K": [0.25, 0.25, 0.27, null], "600 K": [0.26, 0.26, 0.27, null], "900 K": [0.26, 0.26, 0.27, null]}, "highest_power_factor_over_relaxation_time_1e10_W_per_m_K2_s": {"300 K": 2.1, "600 K": 5.7, "900 K": 10}, "doping_at_that_power_factor_per_cm3": {"300 K": 1e+19, "600 K": 3e+19, "900 K": 6e+19}, "seebeck_coefficient_at_that_power_factor_microvolt_per_K": {"300 K": -133, "600 K": -134, "900 K": -133}, "gap_of_these_bands_eV": 1.66}, "ground_state": {"method": "r²SCAN", "program": "dft", "energy_above_hull_meV_per_atom": 0, "magnetic_order": "none"}, "notes_on_the_results": {"notes": ["The bands have a gap of 1.66 eV, against a gap of 1.65 eV without spin–orbit coupling.", "Within 0.3 eV of their bottom, the conduction bands have minima at Γ (one valley).", "The sums count the calculated bands' states within 1.2 eV of the band edges, with BoltzTraP2's limit on the Fermi function's argument (fd._FD_XMAX) set to 60. For the second set, our script finds the mean squared velocity at each energy in bins of 0.005 meV, on up to eight randomly shifted k-meshes.", "BoltzTraP2 interpolated the bands from 497 k-points that symmetry leaves distinct, and misses further points near the edges by about 2 meV. The crystal's lattice planes lie up to 9.3 Å apart, so each k-point near a band edge was put on a line of 12 across the zone, at right angles to those planes. As a check, the sums were repeated with lines of half as many, and with a Fourier series that is smoother from one line to the next, each time with other random shifts. That changes the given tables of Seebeck coefficients and conductivities by 4% or less, with a coefficient's size taken as at least 86 μV/K and at most 500. Any that it changes by over 5%, or doesn't give, is null, as is an axis's coefficient wherever its conductivity is. So is any mass or power factor that rests on one, or itself changes by over 10%, or whose best doping isn't settled.", "The undoped values hang on the gap, and the coefficient above all on the assumption that electrons and holes have the same relaxation time. At 900 K they hold only for a perfect crystal, since a real one's defects can outnumber so few carriers. At 300 and 600 K so few carriers cross the gap that they aren't given.", "A Seebeck coefficient is also null where the Fermi level would lie over 0.5 eV beyond the gap, which wasn't calculated."]}, "run_times": {"this_property": ["r²SCAN+SOC single point with band energies, 4 runs (18 atoms, 75 k-points): from 16 s (bands at 30 k-points) to 2.9 min (bands at 205 k-points) on 16 vCPUs, summing to 4.8 min.", "BoltzTraP2, band interpolation and Boltzmann transport, 3 runs (18 atoms, 13 bands): from 14 s to 15 s (both of those: 497 irreducible k-points) on 4 vCPUs (Intel Xeon), summing to 44 s.", "BoltzTraP2, band interpolation and search for valleys (18 atoms, 13 bands, 298 irreducible k-points): 3 s on 4 vCPUs (AMD EPYC).", "Together these used 80 vCPU-minutes."]}}